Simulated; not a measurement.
{"formula": "TaGe2", "space_group": "P6_222", "property": "dilute substitutional solute", "of": {"solute": "As"}, "method": {"name": "r²SCAN supercell, relaxed in a fixed cell and corrected for its strain", "program": "dft", "known_error": "In pure non-magnetic metals, plain r²SCAN missed 22 measured heats of solution by 0.13 eV on average and up to 0.5, 32 changes of volume by 0.6 Å³ and up to 3.8, with transition metals' the worst, and 18 bindings with a vacancy by 0.07 eV and up to 0.2, and all three heats at saturation were 0.3 to 0.7 eV too high; no compound was checked."}, "notes": ["One atom of As took the place of one of Ge or Ta in a supercell of 72 atoms that repeats every 9.9 Å, and the atoms were relaxed in the fixed cell. Each of two unlike sites was calculated.", "The values leave out spin–orbit coupling."], "caution": "Some of these results are doubtful; see the notes after them.", "structure": {"cell": {"a": 4.97, "c": 6.744}, "sites": [["Ta", "3c", 0.5, 0, 0], ["Ge", "6i", 0.1636, 0.3272, 0]], "relaxed_in": "r²SCAN", "starting_structure": "a measured one from the Crystallography Open Database"}, "values": {"replaces": "Ge", "heat_of_solution_from_its_element_eV": 0.08, "chemical_potential_of_the_replaced_atom_for_that_heat_from_its_element_eV": 0.0, "heat_of_solution_at_saturation_eV": 0.68, "change_of_volume_Å3_per_solute_atom": 0.7}, "ground_state": {"method": "r²SCAN", "program": "dft", "energy_above_hull_meV_per_atom": 26, "magnetic_order": "none"}, "notes_on_the_results": {"notes": ["Its heat of solution on Ge is 0.08 eV, counted from black As (space group Cmce, not its usual form). By these energies the host lies above a mixture of other phases, and so can't grow in equilibrium. The conditions that those would set stand in for its growth, with a chemical potential, counted from the element at 0 K, of 0.00 eV for Ge. The heat would be 3.23 eV on Ta. At saturation the heat on Ge is 0.68 eV, with chemical potentials, counted from the elements at 0 K, of −0.60 eV for As and 0.00 eV for Ge, in equilibrium with elemental Ge, solid Ta₅Ge₃ from our own calculations and solid TaAs from the Materials Project. That heat depends on how stable solid Ta₅Ge₃ really is, for which only a predicted structure was used. The higher the heat at saturation, the less dissolves. The host lies 26 meV per atom above its competing phases of other formulas, and is taken as level with them for the chemical potentials, which is a convention: setting them by the host and some of those phases could move a heat by many times that much.", "With the As on Ge, relaxing moves the nearest atoms: 5 Ge by 0.04 Å outwards on average; 5 Ta by 0.02 Å inwards. The As ends 0.02 Å off the site, and as nearest neighbours has 5 Ta at 2.65 to 2.91 Å and 5 Ge at 2.70 to 2.94 Å. By the cell's stress and the host's bulk modulus, each atom of As would swell the crystal by 0.7 Å³, or 4% of a mean atom's volume. This state has no moments, and no run started with one on the solute.", "On Ta the As would change the volume by +8.7 Å³, ends 0.71 Å off the site, and has 7 Ge at 2.49 to 2.92 Å and 2 Ta at 2.90 Å.", "No site between the atoms was calculated. Each cell was relaxed again after the As had been pushed 0.3 Å off its place, so that no symmetry could hold it. That lowered the cell's energy by 0.50 eV for the lone As on Ta, and the results above are for that form. A lower form may still have been missed. Zero-point motion and the entropy of vibrations are left out."]}, "run_times": {"this_property": ["Choice of a supercell: 2 s on 16 vCPUs (AMD EPYC).", "r²SCAN single point (9 atoms, 1,440 k-points): 32 s on 4 vCPUs (AMD EPYC).", "r²SCAN single point, 2 runs (9 atoms, 1,440 k-points): 25 s each on 4 vCPUs (AMD EPYC).", "r²SCAN single point, 6 runs (72 atoms): from 84 s (18 k-points, spin-polarised) to 6.4 min (180 k-points) on 16 vCPUs, summing to 20 min.", "r²SCAN relaxation in a fixed cell, 7 runs (72 atoms, 18 k-points): from 52 s (4 steps) to 3.6 min (10 steps) on 16 vCPUs (AMD EPYC), summing to 11 min.", "Together these used 8.2 vCPU-hours.", "Its runs, timed or not, include those on the perfect crystal, but not any shared ones behind its elements' energies and its competing phases."]}}